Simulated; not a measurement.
{"formula": "Fe2O3", "space_group": "Cmcm", "property": "dielectric response", "method": {"name": "r²SCAN+U (U = 2.5 eV on Fe) finite displacements for the vibrations and the Born charges, by forces and Berry phases, and HSE06 perturbation theory for the electronic permittivity, at 0 K, in its magnetic order", "program": "dft", "known_error": "In our tests of this method on magnetic insulators in which HSE06 gave a value, most of them with a U, the electronic permittivity was typically 5% from the measured one (12 crystals, whose mean errors reached 10%), and the static one typically 7% (15, many measured at room temperature, whose mean errors reached 21%)."}, "notes": ["Perturbation theory here doesn't take r²SCAN with spin, so the electronic permittivity is HSE06's, on the same structure.", "The indices and the reflectance, at normal incidence, hold well below the gap and above the vibrations, and the polarisability is by Clausius and Mossotti's relation. A single permittivity is a mean over directions, and the single index and the reflectance follow from the mean electronic permittivity. The principal indices are listed lowest first, and the birefringence is their spread.", "Tensors have x along a and y in the plane of a and b, and a Born tensor is that of the atom at its site's listed position, with a row for each direction of the field. An element's sites are numbered in the structure's order.", "The listed frequencies are harmonic, at Γ and transverse, with each degenerate set given once. Stability away from Γ wasn't calculated.", "The remaining notes are on the crystal's structure and ground state.", "In our tests on oxides, the gap in r²SCAN with a U missed measured ones by 0.5 eV on average, and was about as often too wide as too narrow.", "r²SCAN+U can choose the wrong magnetic order, or give one to a crystal that really has none."], "values": {"static_permittivity": 40.7, "electronic_permittivity": 7.1, "ionic_permittivity": 33.5, "refractive_index": 2.67, "principal_refractive_indices": [2.529, 2.653, 2.806], "birefringence": 0.277, "reflectance_below_the_gap": 0.206, "electronic_polarisability_Å3_per_formula_unit": 7.65, "static_permittivity_tensor": [[43.9, 0, 0], [0, 21.9, 0], [0, 0, 56.1]], "electronic_permittivity_tensor": [[7.87, 0, 0], [0, 7.04, 0], [0, 0, 6.4]], "born_charges_e": [{"site": "Fe1", "mean": 4.07, "tensor": [[4.33, 0, 0], [0, 4.12, -0.75], [0, -0.24, 3.77]]}, {"site": "Fe2", "mean": 3.95, "tensor": [[4.78, 0, 0], [0, 3.55, 0], [0, 0, 3.51]]}, {"site": "O1", "mean": -2.66, "tensor": [[-2.51, 0, 0], [0, -2.69, 0], [0, 0, -2.77]]}, {"site": "O2", "mean": -2.68, "tensor": [[-3.3, 0, 0], [0, -2.49, 0.39], [0, 0.67, -2.26]]}], "infrared_active_frequencies_cm-1": [124, 138, 205, 240, 276, 279, 311, 383, 385, 401, 496, 515, 607], "permittivity_that_each_adds": [10.3, 1.39, 4.03, 1.24, 0.35, 10.6, 3.3, 0.03, 0.65, 1.0, 0.63, 0.03, 0.04], "other_optical_frequencies_cm-1": [82, 112, 136, 218, 269, 305, 331, 345, 385, 414, 492, 494, 590, 625], "highest_polar_longitudinal_frequency_cm-1": 663}, "measured": ["Measured on Fe2O3 (α, R-3c): electronic permittivity 7 (in the basal plane, 298 K, infrared-active phonon modes).", "Measured on Fe2O3 (R-3c): electronic permittivity 7 (single crystal, in the basal plane, infrared reflectivity).", "Measured on Fe2O3 (corundum-type alpha, R-3c): highest zone-centre phonon 610 cm⁻¹ (powder, Raman spectroscopy).", "Measured on Fe2O3 (corundum-type alpha, R-3c): highest zone-centre phonon 614 cm⁻¹ (powder, Raman).", "Measured on Fe2O3 (hematite, R-3c): refractive index 3.22 (at 589 nm).", "Measured on Fe2O3 (R-3c): refractive index 3.01 (at 589 nm, 298 K).", "Measured on Fe2O3 (hematite, R-3c): size of the birefringence 0.28 (at 589 nm, approximate).", "Measured on Fe2O3 (hematite, R-3c): size of the birefringence 0.28 (at 589 nm, uniaxial negative).", "Measured on Fe2O3 (haematite, R-3c): size of the birefringence 0.28 (at 589 nm).", "Measured on Fe2O3 (α, R-3c): static permittivity 25 (298 K)."], "structure": {"cell": {"a": 2.816, "b": 9.438, "c": 7.19}, "sites": [["Fe", "4a", 0, 0, 0], ["Fe", "4c", 0, 0.2461, 0.25], ["O", "4c", 0, 0.8963, 0.25], ["O", "8f", 0, 0.3616, 0.5761]], "relaxed_in": "r²SCAN+U (U = 2.5 eV on Fe)", "starting_structure": "a calculated one from the Materials Project"}, "ground_state": {"method": "r²SCAN+U", "program": "dft", "energy_above_hull_meV_per_atom": 176, "magnetic_order": "ferrimagnetic"}, "notes_on_the_results": {"notes": ["Of the 33.5 that the ions add to the mean permittivity, 10.6 comes from the vibration at 279 cm⁻¹ (kinetic energy 69% O and 31% Fe), 10.3 from that at 124 cm⁻¹ (50% O and 50% Fe) and 4.03 from that at 205 cm⁻¹ (71% Fe and 29% O). The polar vibrations' mean frequency, weighted by what each adds and taken over inverse squares, is 179 cm⁻¹.", "The lowest optical vibration's kinetic energy is 69% Fe and 31% O, and the highest one's 99% O.", "The structure's symmetry forbids piezoelectricity.", "For comparison, the crystal was relaxed again and calculated wholly in PBEsol, with a U of 3.5 eV on Fe. Its volume there is 0.9% smaller. That gives a mean electronic permittivity of 11.14 and a static one of 52.2, with the lowest vibration at 78 cm⁻¹. That relaxation, and any run in PBEsol with phonons or Berry phases, count in this record's times, but not in its values.", "The remaining notes are on the crystal's structure and ground state.", "The crystal lies 176 meV per atom above another structure of this formula, a measured one (COD 2101167) in space group R-3c.", "Its opposed Fe moments are equal, as in an antiferromagnet, and it counts as ferrimagnetic only because no symmetry relates their sites."]}, "run_times": {"this_property": ["r²SCAN+U finite-difference Γ-point phonons with their ground state (10 atoms, 160 k-points, spin-polarised): 2.5 min on 16 vCPUs (AMD EPYC).", "r²SCAN+U single point with Berry-phase polarisation, 5 runs (10 atoms, 400 k-points, spin-polarised): 81 s to 2.0 min each on 4 vCPUs (AMD EPYC), summing to 9.1 min.", "r²SCAN+U single point with Berry-phase polarisation, 8 runs (10 atoms, 400 k-points, spin-polarised): 50 to 83 s each on 16 vCPUs (AMD EPYC), summing to 8.5 min.", "HSE06 single point (10 atoms, 81 k-points, spin-polarised): 16 s on 16 vCPUs (AMD EPYC).", "HSE06 DFPT permittivity and Born charges with their ground state (10 atoms, 81 k-points, spin-polarised): 15 min on 16 vCPUs (AMD EPYC).", "PBEsol+U single point, 2 runs (10 atoms, spin-polarised): 7 s (640 k-points) and 8 s (96 k-points) on 4 vCPUs.", "PBEsol+U single point (10 atoms, 432 k-points, spin-polarised): 6 s on 16 vCPUs (Intel Xeon).", "PBEsol+U relaxation (10 atoms, 180 k-points, spin-polarised, 5 steps): 16 s on 4 vCPUs (Intel Xeon 6975P-C).", "PBEsol+U single point with band energies, 2 runs (10 atoms, 432 k-points, spin-polarised): 8 s (bands at 243 k-points) and 12 s (bands at 19 k-points) on 16 vCPUs.", "PBEsol+U single point with band energies (10 atoms, 432 k-points, bands at 11 k-points, spin-polarised): 13 s on 4 vCPUs (Intel Xeon Platinum 8488C).", "PBEsol+U DFPT Γ-point phonons, permittivity and Born charges with their ground state (10 atoms, 288 k-points, 576-point k-mesh for the field's response in a reduced basis, 768-point k-mesh for the sum of the electric susceptibility, spin-polarised): 6.0 min on 16 vCPUs (AMD EPYC).", "Together these used 9.4 vCPU-hours."]}}